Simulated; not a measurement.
{"property": "adsorption energy", "adsorbate": "CF2", "adsorbate_name": "difluorocarbene", "adsorbate_formula": "CF2", "surface": "Pt(111), with a quarter layer of O in fcc hollows (2×2)", "series": ["Adsorption of CF2 on metals with adsorbed O, changing the metal, with its usual cover of O"], "definition": "The energy of the slab with one adsorbate, less those of the relaxed clean slab and the free adsorbate, so that a negative one means binding. It has no zero-point, thermal or spin–orbit term.", "method": "Plane-wave PAW DFT, with a dipole correction and Gaussian smearing of 0.2 eV, extrapolated to none. r²SCAN+rVV10 relaxed the slabs at a cutoff of 570 eV with a shifted 2×2 mesh, and their energies are single points with a Γ-centred 3×3 mesh. rev-vdW-DF2 and vdW-DF2 each relaxed the lowest structure and its references again, with no search of its own (so a looser form may be lower in it) and with the slab scaled to its own lattice, at 510 eV (570 for vdW-DF2). The free adsorbate is in a box, at Γ with 0.01 eV of smearing. The DFT code's cutoffs are the middle of a smooth edge, and its single points have its search for lower electronic states. The slab's runs have no spin.", "slab": "The slab was cut from the bulk crystal, with 4 atomic layers. The lowest 2 are held at the bulk's places. Its cell has 64 Pt and 4 O, and one adsorbate on one side, which is 0.94 per nm².", "search": "The learned potential PET-MAD with D3 and another learned potential proposed poses from 208 starts and 24 further moves. DFT took a few steps in 11 trials, and went on to relax 4. The search was for the whole molecule, and didn't look for its reactions, whose products may lie much lower. Starts were put in contact, so a barrier may lie between the gas and a structure here.", "known_errors": "This sort of face wasn't checked against measurements. On others r²SCAN+rVV10 mostly bound small adsorbates too strongly, with mean errors of 23% for atoms, radicals and CO on bare metals, 31% for other molecules there and 41% on bare conducting compounds. Against the RPA on its own structures, on Cu, Ru, Mo and TiN, r²SCAN+rVV10 bound molecules more strongly by 0.42 eV on average (44%, in 38 cases), and atoms and radicals by 0.45 eV (12%, in 17). rev-vdW-DF2 did so by 21% and 13%. In 70 random cases, two searches that were at least as thorough as this one differed by over 0.05 eV in five (by up to 1.2 eV, or about 50%), and in a sixth only one of them found a minimum with the molecule whole. So a lower structure is missed in a few per cent or more. In 25 cases, 1.3 to 2 times the area moved the energy by 0.02 eV on average (1%), and 0.19 at most. On ten metallic faces two more held layers moved CO's and O's energies by 0.06 eV on average (2%), and by 0.13 at most.", "adsorption_energy_eV": {"r²SCAN+rVV10": -3.39, "rev-vdW-DF2": -3.1, "vdW-DF2": -2.48}, "agreement": "The 3 functionals agree on the sign. They span 0.91 eV, or 27% of r²SCAN+rVV10's value.", "lower_product_from_another_start": {"about": "So in r²SCAN+rVV10 the whole adsorbate is at best metastable. The barrier to this wasn't calculated and may be high, and other products may lie lower.", "binding": "It has become CF2O (with O from the slab, with no bond to the surface). Within the slab 3 Pt–O bonds opened.", "energy_from_the_same_zero_eV": {"r²SCAN+rVV10": -3.47, "rev-vdW-DF2": -3.3, "vdW-DF2": -3.02}}, "in_r²SCAN+rVV10": {"geometry": {"about": "A bond here is a distance within 0.4 Å of the sum of two covalent radii, or 0.3 Å with H.", "binding": "Its C is bonded to 1 O and 1 Pt of the surface. Within the slab 2 Pt–O bonds opened.", "bonds_to_the_surface": {"adsorbate C (which had bonds to 2 F) to surface O (which had bonds to 3 Pt)": {"ang": [1.31], "bond_index_ICOBI": [1.2]}, "adsorbate C (which had bonds to 2 F) to surface Pt (which had 1 O among its neighbours)": {"ang": [2.07], "bond_index_ICOBI": [0.59]}}, "height_of_its_lowest_C_over_the_outermost_O_ang": 0.71, "its_most_changed_bonds_free_and_adsorbed_ang": {"C–F": [[1.305, 1.364], [1.305, 1.362]]}, "angles_free_and_adsorbed_deg": {"at its bonded C": [[104.5], [105.2]]}, "largest_move_in_the_slab_but_for_H_ang": {"O": 1.34}, "shortest_distance_to_its_periodic_images_ang": 9.25}, "parts_of_the_energy_eV": {"straining_the_slab": 2.23, "straining_the_adsorbate": 0.14, "joining_the_two_in_those_shapes": -5.76}, "rVV10's_term_within_the_whole_eV": -0.21, "bader_charges_e": {"net_on_the_adsorbate's_atoms": 0.57, "at_its_closest_bonds_before_and_after": {"surface O (which had bonds to 3 Pt)": [-0.74, -1.04], "adsorbate C (which had bonds to 2 F)": [1.37, 1.87], "surface Pt (which had 1 O among its neighbours)": [0.24, 0.1]}}, "dipole_of_the_free_adsorbate_debye": 0.68, "work_function_clean_and_covered_eV": [5.89, 6.3], "d_band_centre_of_the_clean_site_from_the_fermi_level_eV": {"Pt": -2.85}, "vibrations": {"about": "Harmonic and unscaled. The slab is fixed but for atoms bonded to the adsorbate (unless 6.5 or more times as heavy as their partner), so some modes are partly the slab's. The zero-point change is with all of it fixed. The adsorbed list has only modes with over 12% of their kinetic energy on the adsorbate. Modes against the surface are rough, and those under 100 cm⁻¹ aren't listed.", "free_per_cm": [1214, 1086, 669], "adsorbed_per_cm": [1166, 1014, 900, 768, 547, 526, 392, 240, 221, 137], "change_of_zero_point_energy_on_adsorption_eV": 0.11}, "other_relaxed_structures": [{"binding": "Its C is bonded to 1 O and 1 Pt of the surface. Within the slab 1 Pt–O bond opened.", "closest_bonds": ["adsorbate C (which had bonds to 2 F) to surface Pt (which had 1 O among its neighbours), 2.03 Å", "adsorbate C (which had bonds to 2 F) to surface O (which had bonds to 3 Pt), 1.36 Å"], "energy_from_the_same_zero_eV": -3.21}], "structure": {"about": "In Å, from the slab's nearest atom, with z along the outward normal.", "cell_ang": [[11.102, 0.0, 0.0], [-5.551, 9.615, 0.0], [0.0, 0.0, 25.0]], "adsorbate": ["C -1.31 0.04 0.05", "F -1.78 1.14 0.71", "F -1.85 -1.02 0.70"], "nearest_atoms_of_the_slab": ["O 0.00 0.00 0.00", "Pt -2.07 0.09 -1.88", "Pt 0.63 0.09 -1.95", "Pt -0.73 -2.29 -2.10", "Pt -0.72 2.51 -2.13", "Pt -3.50 2.44 -2.02", "Pt -3.47 -2.29 -2.10", "O -3.50 4.11 -0.88", "Pt -4.80 0.14 -1.99", "Pt -2.04 -4.64 -1.99"]}}, "as_the_other_functionals_relaxed_it": {"rev-vdW-DF2": {"lattice_longer_by_percent": 0.7, "bond_from_its_C_to_O_ang": 1.31}, "vdW-DF2": {"lattice_longer_by_percent": 4.9, "bond_from_its_C_to_O_ang": 1.3}}, "orbital_levels_from_the_vacuum_eV": {"about": "An empty level within 1.2 eV of the vacuum is left out.", "r²SCAN+rVV10": {"free_adsorbate": {"highest_filled": -7.59, "lowest_empty": -3.33}}}, "runs_below": "They are those on the slab with its adsorbate, and any that ran out of memory. The references' had like inputs, and are left out with their warnings. The first steps were stopped after six on purpose, which the DFT code can call a failure.", "run_times": ["relaxations with a learned potential, and not DFT (71 atoms): 16 s on one shared H100.", "search for poses with the learned potential PET-MAD-S 1.6.0 and D3 (71 atoms): 468 s on 16 vCPUs (Intel Xeon).", "r²SCAN+rVV10 first steps from several poses in the DFT code, 3 runs (71 atoms): 505 to 2,478 s each on 8 vCPUs (AMD EPYC, Intel Xeon).", "r²SCAN+rVV10 relaxation, 3 runs (71 atoms): 140 to 242 s each on 8 vCPUs (Intel Xeon).", "r²SCAN+rVV10 forces at displaced structures, for vibrations, in the DFT code (71 atoms): 2,331 s on 8 vCPUs (Intel Xeon).", "r²SCAN+rVV10 single point, 3 runs (71 atoms): 501 to 1,484 s each on 8 vCPUs (Intel Xeon).", "rev-vdW-DF2 relaxation, 2 runs (71 atoms): 186 to 441 s each on 8 vCPUs (Intel Xeon).", "rev-vdW-DF2 single point, 2 runs (71 atoms): 95 to 151 s each on 8 vCPUs (AMD EPYC, Intel Xeon).", "vdW-DF2 relaxation, 2 runs (71 atoms): 408 to 821 s each on 8 vCPUs (Intel Xeon).", "vdW-DF2 single point, 2 runs (71 atoms): 106 to 146 s each on 8 vCPUs (AMD EPYC, Intel Xeon)."]}